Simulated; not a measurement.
{"fragment": "CCCCC", "formula": "C5", "face": "tetragonal WSi₂(112)", "about": "Part of a survey of atoms and small clusters of C, B, Si and P, some with N or O, which a precursor or co-reactant might leave in the thermal atomic layer deposition of WSi2 on itself. The slab was cut from the crystal at rev-vdW-DF2's lattice (a = 3.226, c = 7.858 Å), and is 8.4 Å thick, with its lowest 57% of atoms held and Si outermost. In rev-vdW-DF2 it had the lowest surface energy of 19 endings of 9 low-index faces that aren't polar, each in its smallest cell, at chemical potentials midway between those of the film's equilibria with its two neighbouring solids. In rev-vdW-DF2's tests of this slab with Cl, CO and an adatom, a finer k-mesh than the energies' moved an energy of adsorption by up to 0.005 eV (0.3%), a wider cell (where the site was the same) by 0.04 eV (2.4%), and more held layers by 0.09 eV (5.5%), where the percentages are of those energies' mean size. Its outer atoms shift off their symmetric places, in patterns that lie within 0.02 eV a cell of one another. The film is taken to be this form of the crystal, though it may grow in another, or be amorphous.", "method": "Plane-wave PAW DFT. rev-vdW-DF2 made the structures and vibrations, from starts that learned potentials proposed, and r²SCAN+rVV10, optB88-vdW and RPBE are single points on those structures. optB88-vdW is close kin to rev-vdW-DF2, so their agreement shows little, and RPBE has no dispersion, so it binds large fragments too weakly. A star marks what is adsorbed. Each fragment is alone in its cell on a clean face, where a film that grows is crowded and rough. Energies are electronic, with no zero-point energy unless they say so. The slab is W24Si60, with its lowest 48 atoms held, in a cell of 1.24 nm² by 22.5 Å, with a dipole correction. Its k-mesh is 2×2 shifted for structures and 3×3 for energies, which are extrapolated from a Gaussian smearing of 0.2 eV. Each energy had a search for lower electronic states. rev-vdW-DF2's also tested for a magnet, and the other methods have spin only where it found one. Free molecules and solids were relaxed in rev-vdW-DF2 too, in cells and meshes of their own, and each method has one cutoff for them and the slab. Atoms count as bonded within 1.22 times the sum of their covalent radii plus 0.1 Å, and hollows of different stacking aren't told apart. Wavenumbers are with the slab held still, so by the reduced mass the stretch of a bond to one of its atoms is too low, by up to about half where that atom is much the lighter.", "search": "The learned potential PET-MAD relaxed 112 starts, which were made by docking it at random sites. It then tried 96 changes to the lowest. Another learned potential relaxed 144 more starts. DFT relaxed 2 of the proposed structures.", "known_errors": ["Against 9 binding energies of H, O and small molecules on Ru, Rh and Ir, derived from measurements, the mean absolute error was 0.33 eV (29% of the mean size) in rev-vdW-DF2, 0.49 (43%) in r²SCAN+rVV10, 0.33 (29%) in optB88-vdW and 0.29 (25%) in RPBE. In rev-vdW-DF2, all of them were too strong. RPBE's error is mostly that of NH₃ and two alkanes, which it binds too weakly or not at all. In rev-vdW-DF2, 7 differences between them of over 0.2 eV (0.61 on average) were 25% off, and 100% had the right sign. So rev-vdW-DF2 missed our pass mark (0.2 eV and 25%, with differences under 50% off and 85% right in sign). Trends between faces are barely tested. No measured case had a halogen, a precursor or a large ligand, or was on Mo or a compound.", "No measured case had B, Si, P, a bare cluster or a C–C scission, and the error in an energy of formation grows with each atom.", "A random 75 early fragments were searched again, about three times as hard and from another seed. In rev-vdW-DF2 that found a state over 0.1 eV lower (3% of a mean formation energy) in 6 of them, by at most 0.8 eV. The larger ones among them had had about 50 to 65 starts on PET-MAD, where later ones have 112."], "first_starts_that_became_something_else_on_PET-MAD": {"cyclo[C(CC)CC]*": 1, "[C][C]1[C]2[C][C]12*": 1}, "formation_energy_eV": {"reaction": "5 CH4(g) → CCCCC* + 10 H2(g)", "rev-vdW-DF2": 8.39, "r²SCAN+rVV10": 9.34, "optB88-vdW": 8.4, "RPBE": 10.09, "range": "1.70 eV, 19% of their mean size (0.95 eV without RPBE)", "signs": "agree"}, "formation_energy_per_atom_eV": {"rev-vdW-DF2": 1.68, "r²SCAN+rVV10": 1.87, "optB88-vdW": 1.68, "RPBE": 2.02}, "in_rev-vdW-DF2": {"bonded": "C to 3 Si; C to 1 Si and 1 W (×3); C to 2 Si and 1 W", "bonds_to_the_slab_Å": {"C1–Si(s)": [1.83, 1.87, 2.17], "C2–Si(s)": [1.94], "C2–W(s)": [2.44], "C3–Si(s)": [1.89], "C3–W(s)": [2.28], "C4–Si(s)": [1.88], "C4–W(s)": [2.26], "C5–Si(s)": [1.88, 1.89], "C5–W(s)": [2.27]}, "own_bonds_Å": {"C1–C2": 1.44, "C2–C3": 1.46, "C3–C4": 1.45, "C4–C5": 1.46}, "bader_charge_e": -5.44, "bader_charges_e": {"C1": -1.7, "C2": -0.67, "C3": -0.79, "C4": -0.8, "C5": -1.48}, "work_function_eV": {"clean": 4.63, "with_it": 4.56}, "d_band_centre_of_the_bonded_atoms_when_clean_eV": -0.31, "largest_move_of_a_slab_atom_Å": 1.09, "wavenumbers_cm-1": "251 406 431 470 475 538 574 654 720 770 875 1028 1087 1199 1259", "poses_and_their_eV_above_it_on_the_structures_mesh": [["C to 3 Si; C to 1 Si and 1 W (×3); C to 2 Si and 1 W", 0.0], ["C to 2 Si; C to 1 Si; C to 2 Si and 1 W (×2); C to 1 Si and 1 W", 0.19]], "structure_Å": "C1 0.00 0.00 0.26; C2 -0.19 1.39 0.57; C3 0.88 2.37 0.68; C4 0.42 3.74 0.86; C5 -1.03 3.91 0.75; Si(s) 0.59 0.59 -1.74; Si(s) -1.30 -1.12 -0.37; Si(s) 1.32 -1.30 0.04; W(s) -0.21 3.06 -1.20; Si(s) -1.92 2.27 0.55; Si(s) 2.46 2.08 -0.33; Si(s) 1.18 5.28 0.11; Si(s) -1.26 5.54 -0.19"}, "notes_on_the_results": {"doubts": ["It moves an atom of the slab by 1.09 Å, so it doesn't simply lie on the face as that was cut."]}, "run_times": ["a search for a fragment's poses with the learned potential PET-MAD (89 atoms): 923 s on 16 vCPUs (Intel Xeon).", "relaxations with a learned potential, and not DFT (89 atoms): 23 s on one shared H100.", "rev-vdW-DF2 relaxation of a slab, 3 runs (84 to 89 atoms): 26 to 135 s each on 16 vCPUs (AMD EPYC, Intel Xeon).", "rev-vdW-DF2 single point on a slab, with a search for lower electronic states, 3 runs (84 to 89 atoms): 18 to 300 s each on 16 vCPUs (AMD EPYC).", "r²SCAN+rVV10 single point on a slab, with a search for lower electronic states, 2 runs (84 to 89 atoms): 68 to 109 s each on 16 vCPUs (AMD EPYC).", "optB88-vdW single point on a slab, with a search for lower electronic states, 2 runs (84 to 89 atoms): 23 to 83 s each on 16 vCPUs (AMD EPYC, Intel Xeon).", "RPBE single point on a slab, with a search for lower electronic states, 2 runs (84 to 89 atoms): 18 to 29 s each on 16 vCPUs (AMD EPYC).", "rev-vdW-DF2 force constants of an adsorbate by finite differences in the DFT code (89 atoms): 273 s on 16 vCPUs (AMD EPYC)."]}